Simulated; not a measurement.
{"reaction": "[Si(C₆H₄O₂)₂(OH)₂]²⁻ + C₆H₆O₂ ⇌ [Si(C₆H₄O₂)₃]²⁻ + 2 H₂O", "what": "Exchange of hydroxide, oxide or water for C₆H₆O₂, to give Si(IV) with 3 × catecholate, at a net charge of −2", "ligand": {"name": "catecholate", "as_a_neutral_molecule": "C₆H₆O₂", "SMILES_without_its_movable_protons,_and_with_its_donors_numbered": "[O-:1]c1ccccc1[O-:2]"}, "about": "An equilibrium in water at 25 °C and infinite dilution, of the sort that decides what wet etches, cleans and polishes dissolve and keep in solution. A complex here has one central atom, and is given in its lowest form found, with whatever number of bound waters that has. Ions and ligands are crossed to fill series, so many of these species would really precipitate, polymerise or react further, or form too slowly to be seen, and none of that is considered.", "series": ["Exchange of hydroxide, oxide or water for C₆H₆O₂, to give M(IV) with 3 × catecholate, at a net charge of −2", "Exchange of hydroxide, oxide or water for L, with a charge of 0, to give Si(IV) with 3 × L, at a net charge of −2", "Exchange of hydroxide, oxide or water for C₆H₆O₂, to give Si(IV) with n × catecholate, at a net charge of −2", "Exchange of hydroxide, oxide or water for C₆H₆O₂, to give Si(IV) with 3 × catecholate, at a net charge of q"], "method": {"solvent": "There are two models of the water, both inside a continuum. The fuller one gives each solute 12 explicit outer waters, beyond any that are bound to its centre. The other has no outer waters. The continuum has no hydrogen bonds, and hydrates small or highly charged ions too weakly, so without outer waters a reaction that neutralises charge is often too favourable by many powers of ten.", "structures": "The learned potential OrbMol-v2, with a cheap continuum and corrections from DFT, searched the number of bound waters, the donors, the protons' places, the shape and the conformation. The lowest forms were then relaxed in B3LYP-D4 by PySCF, in C-PCM water with SMD's radii, with def2-SVP on H to F, def2-TZVP on heavier atoms (less the main groups' f functions), and diffuse functions on N, chalcogens and halogens. They were ranked by their free energy in ωB97M-V, the main method, less 8 kJ/mol for each bound water, which is our estimate of its gain from outer waters. The lowest was given outer waters, as were any close second and any likely form with one or two more bound waters, which may last only among outer ones. The lowest of those was then taken, by that method and the potential's vibrations, or by DFT's own where those were in doubt. It's used in every method. The model with no outer waters uses the form from which that cluster was begun, which needn't be its own lowest. Except under its clusters, a species is described below as it is with no outer waters.", "outer_waters": "The learned potential searched about 250 arrangements of the outer waters on that form, and B3LYP-D4 relaxed the whole of the likeliest cluster in which the solute keeps its protons and ligands. Its vibrations are from one-sided differences of DFT's forces, less the potential's estimate of their anharmonic error. A solute X has the chemical potential of X(H₂O)₁₂, less that of (H₂O)₁₂ at a twelfth of the liquid's concentration. One minimum so stands for the liquid's many arrangements. Bound waters may come off as it relaxes, which leaves more than 12 outer ones, and those further ones are subtracted at water's own chemical potential. The solute's conformation isn't searched again among the waters, so it may keep an inner hydrogen bond that they would really open. A free ligand, or an ion with only water's ligands, usually has the mean of two or three independent searches. Any CCSD(T) value with outer waters is ωB97M-V's, plus what CCSD(T) changes in the reaction without them, in which each proton is for this counted as H₃O⁺ less H₂O. There is none if a species has another form among the waters.", "free_energies": "All methods share the terms for nuclear motion: a rigid rotor with B3LYP-D4's unscaled harmonic vibrations, from differences of its forces, with Grimme's free-rotor entropy for modes under about 100 cm⁻¹. Small imaginary wavenumbers, which waters' nearly free turns often give, count as real. The terms include the spin's multiplicity and the symmetry number, which for a complex and its clusters is that of its donors on the nearest ideal polyhedron, halved if it's chiral and its ligand isn't. A linear complex has the whole molecule's, if that is larger. Other forms, conformers and orbital degeneracy aren't counted. Solutes are at 1 mol/L, and water is the pure liquid.", "energies": "Final energies are single points by PySCF, in the def2-TZVPD basis with density fitting, in SMD's continuum of water at 25 °C, with SMD18's radii for Br and I and at least 2 Å for each metal. Elements past Kr have def2's scalar-relativistic core potentials, and there is no other relativity, no spin–orbit coupling and no counterpoise correction. The second continuum is C-PCM, with 1.2 times the van der Waals radii (1.32 Å for H, and at least 2.4 Å for metals) and no surface tensions. The values in a vacuum are on the same structures. There most ions with two or more negative charges don't bind their last electrons, which only the basis holds in.", "water": "With outer waters, a water molecule's chemical potential is the step from (H₂O)₁₂ to (H₂O)₁₃, by the means of about 16 searches of each. Without them, it's that of one molecule in the continuum, at 55.34 mol/L.", "properties": "Charges, spins and Wiberg's bond orders are of ωB97M-V's orbitals in SMD, in intrinsic atomic orbitals that are built on the free atoms' Hartree–Fock orbitals. The frontier levels are that calculation's too, where the lowest empty one is often a diffuse state, and the dipole is about the centre of mass.", "tests": "Of 464 species that were searched again with twice the starts, 13 came out over 14 kJ/mol lower with outer waters, which is 2.5 powers of ten in a constant, and 13 as much higher. The largest fall was 25 kJ/mol. Of 925 searches of outer waters on ions that had several, 1 ended over 25 kJ/mol above their middle one, or the lower of two. Such a stray is left out, but wouldn't be noticed in a complex with a ligand, which nearly always has only one. In 189 reactions with no outer waters, ωB97M-V/def2-QZVPPD was 2.9 kJ/mol from the main method on average (4.2% of their free energies' mean size). In 189 reactions with no outer waters, ωB97M-V by Psi4 was 0.9 kJ/mol from the main method on average (1.3% of their free energies' mean size).", "runs": "The runs below include those on rival forms, whose warnings needn't apply to the forms that are used."}, "results": [{"model": "with 12 outer waters", "equation": "[Si(C₆H₄O₂)₂(OH)₂]²⁻ + C₆H₆O₂ ⇌ [Si(C₆H₄O₂)₃]²⁻ + 2 H₂O", "known_error": "We found too few measured constants of this sort to check it. As a rough guide, this is the check of our binding constants. Against 553 binding constants that were measured, or follow from measured constants, ωB97M-V's values with 12 outer waters were 2.5 powers of ten off on average (50% of their mean size), with a mean error of +1.8.", "scatter": "Independent searches of one solute's outer waters scatter by about 6 kJ/mol, which here is a standard deviation of about 1.5 in the value.", "log₁₀ K of exchange": {"ωB97M-V": 9.3, "PBE0-D3(BJ)": 9.9, "r²SCAN-D4": 8.2}, "agreement": "The 3 methods agree in sign, and span 1.7, or 18% of ωB97M-V's value. They share the structures and the model of the water, whose errors aren't in that spread."}, {"model": "with no outer waters", "equation": "[Si(C₆H₄O₂)₂(OH)₂]²⁻ + C₆H₆O₂ ⇌ [Si(C₆H₄O₂)₃]²⁻ + 2 H₂O", "known_error": "We found too few measured constants of this sort to check it. As a rough guide, this is the check of our binding constants. Against 553 binding constants that were measured, or follow from measured constants, ωB97M-V's values with no outer waters were 9.3 powers of ten off on average (185% of their mean size), with a mean error of +9.3.", "log₁₀ K of exchange": {"ωB97M-V": 9.1, "PBE0-D3(BJ)": 9.3, "r²SCAN-D4": 8.8, "LC-ωPBE-D3(BJ)": 9.8}, "agreement": "The 4 methods agree in sign, and span 1.0, or 11% of ωB97M-V's value. They share the structures and the model of the water, whose errors aren't in that spread.", "in_another_continuum": {"ωB97M-V in C-PCM": 10.3}}], "free_energy's_parts_kJ_per_mol": {"ωB97M-V energy in a vacuum": -91.1, "ωB97M-V SMD solvation": 43.6, "B3LYP-D4 nuclear motion, with spin and symmetry": -4.2, "total with no outer waters": -51.7, "ωB97M-V change to the model with outer waters": -1.5, "total with 12 outer waters": -53.2}, "species": [{"species": "[Si(C₆H₄O₂)₂(OH)₂]²⁻", "spin": "singlet", "coordination_number": 6, "shape": "octahedral", "opposite_each_other": ["OH and phenolic O of C₆H₄O₂", "OH and phenolic O of C₆H₄O₂", "phenolic O of C₆H₄O₂ and phenolic O of C₆H₄O₂"], "bonds_to_the_centre": [{"donor": "phenolic O of C₆H₄O₂", "B3LYP-D4_lengths_Å": [1.82, 1.822, 1.835, 1.854], "ωB97M-V_bond_orders": [0.48, 0.48, 0.48, 0.47]}, {"donor": "OH", "B3LYP-D4_lengths_Å": [1.746, 1.753], "ωB97M-V_bond_orders": [0.58, 0.58]}], "ωB97M-V_charges_e": {"Si": 1.8, "C₆H₄O₂, on average": -1.31, "OH, on average": -0.59}, "most_positive_proton": {"on": "O", "ωB97M-V_charge_e": 0.379, "B3LYP-D4_bond_length_Å": 0.966}, "ωB97M-V_levels_eV": {"highest filled": -7.276, "lowest empty": 1.005}, "ωB97M-V_dipole_D": 7.31, "ωB97M-V_SMD_solvation_energy_kJ_per_mol": -750.2, "B3LYP-D4_zero_point_energy_kJ_per_mol": 535.9, "symmetry_number": 1.0, "searched": {"relaxations by the learned potential": 792, "constitutions ranked by DFT": 54, "forms that DFT began to relax": 13}, "its_clusters_with_outer_waters": [{"hydrogen_bonds_given_to_the_outer_waters": 1, "hydrogen_bonds_taken_from_them": 8, "ωB97M-V_charge_on_them_e": -0.59, "B3LYP-D4_bonds_to_the_centre_Å": {"phenolic O of C₆H₄O₂": [1.795, 1.804, 1.837, 1.839], "OH": [1.745, 1.765]}, "ωB97M-V_chemical_potential_less_that_with_no_outer_waters_kJ_per_mol": -39.3}]}, {"species": "C₆H₆O₂", "spin": "singlet", "the_ligands'_movable_protons_are_on": {"phenolic O": 2}, "most_positive_proton": {"on": "O", "ωB97M-V_charge_e": 0.426, "B3LYP-D4_bond_length_Å": 0.97}, "ωB97M-V_most_negative_donor's_charge_e": -0.57, "ωB97M-V_levels_eV": {"highest filled": -8.312, "lowest empty": 1.026}, "ωB97M-V_dipole_D": 3.54, "ωB97M-V_SMD_solvation_energy_kJ_per_mol": -33.1, "B3LYP-D4_zero_point_energy_kJ_per_mol": 284.4, "symmetry_number": 1, "searched": {"relaxations by the learned potential": 132, "constitutions ranked by DFT": 1, "forms that DFT began to relax": 2}, "its_clusters_with_outer_waters": [{"hydrogen_bonds_given_to_the_outer_waters": 2, "hydrogen_bonds_taken_from_them": 3, "ωB97M-V_charge_on_them_e": 0.05, "ωB97M-V_chemical_potential_less_that_with_no_outer_waters_kJ_per_mol": 5.6}, {"hydrogen_bonds_given_to_the_outer_waters": 2, "hydrogen_bonds_taken_from_them": 3, "ωB97M-V_charge_on_them_e": 0.03, "ωB97M-V_chemical_potential_less_that_with_no_outer_waters_kJ_per_mol": 10.7}, {"hydrogen_bonds_given_to_the_outer_waters": 2, "hydrogen_bonds_taken_from_them": 3, "ωB97M-V_charge_on_them_e": 0.04, "ωB97M-V_chemical_potential_less_that_with_no_outer_waters_kJ_per_mol": 4.7}]}, {"species": "[Si(C₆H₄O₂)₃]²⁻", "spin": "singlet", "coordination_number": 6, "shape": "octahedral", "bonds_to_the_centre": [{"donor": "phenolic O of C₆H₄O₂", "B3LYP-D4_lengths_Å": [1.799, 1.799, 1.8, 1.8, 1.8, 1.8], "ωB97M-V_bond_orders": [0.51, 0.51, 0.51, 0.51, 0.51, 0.51]}], "ωB97M-V_charges_e": {"Si": 1.79, "C₆H₄O₂, on average": -1.26}, "ωB97M-V_levels_eV": {"highest filled": -7.431, "lowest empty": 1.044}, "ωB97M-V_dipole_D": 0.09, "ωB97M-V_SMD_solvation_energy_kJ_per_mol": -678.0, "B3LYP-D4_zero_point_energy_kJ_per_mol": 696.4, "symmetry_number": 3.0, "searched": {"relaxations by the learned potential": 924, "constitutions ranked by DFT": 51, "forms that DFT began to relax": 8}, "other_forms": [{"form": "[Si(C₆H₄O₂)₂(C₆H₅O₂)(OH)]²⁻", "spin": "singlet", "shape": "octahedral", "donors": {"phenolic O of C₆H₄O₂": 4, "phenolic O of C₆H₅O₂": 1, "OH": 1}, "the_ligands'_movable_protons_are_on": {"phenolic O": 1}, "free_energy_above_it_with_no_outer_waters_kJ_per_mol": {"ωB97M-V": 30.8, "PBE0-D3(BJ)": 33.0, "r²SCAN-D4": 29.7, "LC-ωPBE-D3(BJ)": 33.5}}], "B3LYP-D4_harmonic_wavenumbers_cm⁻¹": "23 23 47 97 98 109 213 220 221 238 252 253 280 282 325 339 376 378 438 460 460 468 518 519 554 555 578 585 585 589 592 596 597 645 645 676 680 682 682 753 753 754 761 761 762 829 829 844 868 868 868 879 879 891 939 939 939 982 982 982 1032 1033 1033 1104 1104 1105 1144 1144 1145 1232 1233 1245 1278 1279 1293 1294 1299 1303 1394 1394 1395 1483 1483 1484 1521 1521 1532 1637 1637 1637 1640 1641 1642 3167 3167 3167 3176 3176 3176 3183 3183 3183 3191 3191 3192", "B3LYP-D4_atoms_Å": "Si 0.000 0.000 0.000; O -1.534 0.877 0.335; C -2.166 0.415 1.428; C -3.367 0.896 1.944; C -3.900 0.301 3.103; C -3.236 -0.758 3.727; C -2.022 -1.247 3.207; C -1.492 -0.660 2.060; O -0.349 -1.014 1.446; H -3.878 1.726 1.449; H -4.842 0.674 3.515; H -3.657 -1.214 4.627; H -1.495 -2.076 3.688; O 0.897 1.236 0.953; C 2.210 0.962 1.049; C 3.160 1.730 1.718; C 4.502 1.305 1.724; C 4.877 0.129 1.069; C 3.918 -0.650 0.393; C 2.589 -0.232 0.387; O 1.565 -0.865 -0.211; H 2.856 2.649 2.227; H 5.253 1.903 2.247; H 5.921 -0.194 1.079; H 4.201 -1.572 -0.122; O 0.231 0.997 -1.481; C -0.243 0.395 -2.587; C -0.194 0.906 -3.882; C -0.738 0.147 -4.936; C -1.318 -1.099 -4.689; C -1.368 -1.618 -3.381; C -0.831 -0.870 -2.336; O -0.802 -1.230 -1.040; H 0.263 1.882 -4.065; H -0.704 0.542 -5.955; H -1.737 -1.681 -5.514; H -1.820 -2.593 -3.177", "its_clusters_with_outer_waters": [{"hydrogen_bonds_given_to_the_outer_waters": 0, "hydrogen_bonds_taken_from_them": 6, "ωB97M-V_charge_on_them_e": -0.47, "B3LYP-D4_bonds_to_the_centre_Å": {"phenolic O of C₆H₄O₂": [1.791, 1.791, 1.792, 1.792, 1.796, 1.798]}, "ωB97M-V_chemical_potential_less_that_with_no_outer_waters_kJ_per_mol": -51.9}], "the_first_cluster's_B3LYP-D4_atoms_Å": "Si 0.000 0.000 0.000; O -1.218 1.267 0.343; C -1.908 1.045 1.481; C -2.916 1.853 1.997; C -3.530 1.477 3.205; C -3.133 0.317 3.877; C -2.111 -0.499 3.355; C -1.509 -0.128 2.155; O -0.530 -0.799 1.519; H -3.217 2.758 1.465; H -4.324 2.102 3.620; H -3.617 0.037 4.816; H -1.789 -1.407 3.872; O 1.261 0.973 0.835; C 2.456 0.341 0.893; C 3.614 0.838 1.482; C 4.774 0.041 1.466; C 4.762 -1.224 0.874; C 3.589 -1.728 0.281; C 2.445 -0.936 0.295; O 1.243 -1.274 -0.214; H 3.611 1.827 1.944; H 5.690 0.421 1.925; H 5.670 -1.833 0.869; H 3.565 -2.716 -0.183; O 0.421 0.803 -1.545; C -0.181 0.235 -2.609; C 0.029 0.570 -3.944; C -0.677 -0.137 -4.937; C -1.568 -1.155 -4.589; C -1.776 -1.496 -3.239; C -1.079 -0.797 -2.260; O -1.150 -1.012 -0.930; H 0.728 1.367 -4.205; H -0.521 0.116 -5.988; H -2.109 -1.697 -5.368; H -2.467 -2.293 -2.955; O 0.930 -3.503 -1.630; H 0.014 -3.500 -1.949; H 1.014 -2.665 -1.101; O 1.403 3.331 -1.902; H 1.156 2.389 -1.748; H 1.974 3.587 -1.143; O 0.987 -2.685 2.713; H 1.901 -2.453 2.490; H 0.443 -1.961 2.310; O 0.103 -4.625 0.919; H 0.515 -4.381 0.065; H 0.469 -3.976 1.566; O 2.826 4.226 0.336; H 3.253 5.079 0.169; H 2.033 4.438 0.893; O 0.512 4.630 1.750; H 0.520 3.827 2.322; H -0.086 4.395 1.000; O 0.710 2.250 3.168; H 0.887 1.747 2.335; H -0.148 1.919 3.475; O -4.199 -1.985 1.314; H -3.471 -2.537 0.926; H -3.771 -1.498 2.037; O 2.048 -2.184 -3.882; H 1.683 -2.682 -3.118; H 1.460 -1.415 -3.965; O -2.227 -3.318 0.003; H -1.486 -3.813 0.418; H -1.806 -2.497 -0.353; O -0.972 3.860 -0.472; H -0.194 3.802 -1.071; H -1.116 2.921 -0.203; O -4.469 -0.151 -0.760; H -5.419 -0.013 -0.886; H -4.408 -0.788 -0.008"}], "run_times": ["a search by a learned potential (OrbMol-v2, with a cheap continuum), with single points by B3LYP-D4 in C-PCM water in PySCF, 2 runs (35 to 46 atoms): 886 to 1,520 s each on 16 vCPUs (AMD EPYC).", "relaxation of the likeliest forms by B3LYP-D4 in C-PCM water, in PySCF, 5 runs (32 to 43 atoms): 213 to 1,364 s each on 16 vCPUs (AMD EPYC).", "a search by a learned potential (OrbMol-v2, with a cheap continuum), with single points and forces by B3LYP-D4 in C-PCM water in PySCF, 4 runs (35 to 46 atoms): 1,175 to 2,379 s each on 16 vCPUs (AMD EPYC, Intel Xeon).", "a search by a learned potential (OrbMol-v2, with a cheap continuum), with single points by B3LYP-D4 in C-PCM water in PySCF, 2 runs (3 to 14 atoms): 18 to 140 s each on 8 vCPUs (AMD EPYC).", "relaxation of the likeliest forms by B3LYP-D4 in C-PCM water, in PySCF, 2 runs (3 to 14 atoms): 17 to 51 s each on 4 vCPUs (AMD EPYC).", "vibrations by B3LYP-D4 in C-PCM water, in PySCF, 2 runs (3 to 14 atoms): 5 to 352 s each on 4 vCPUs (AMD EPYC).", "def2-TZVPD single points in PySCF, in four functionals in SMD water, and in ωB97M-V also in C-PCM and a vacuum, 3 runs (3 to 14 atoms): 11 to 220 s each on 4 vCPUs (AMD EPYC).", "def2-TZVPD single points in PySCF, in four functionals in SMD water, and in ωB97M-V also in C-PCM and a vacuum, 6 runs (29 to 32 atoms): 1,243 to 2,247 s each on 8 vCPUs (AMD EPYC, Intel Xeon).", "vibrations by B3LYP-D4 in C-PCM water, in PySCF (29 atoms): 1,769 s on 16 vCPUs (AMD EPYC).", "a search of outer waters by a learned potential (OrbMol-v2, with a cheap continuum), 5 runs (50 to 73 atoms): 992 to 2,178 s each on 32 vCPUs (AMD EPYC, Intel Xeon).", "relaxation with outer waters by B3LYP-D4 in C-PCM water, in PySCF, 2 runs (65 to 73 atoms): 1,232 to 2,241 s each on 32 vCPUs (AMD EPYC, Intel Xeon).", "vibrations with outer waters by B3LYP-D4 in C-PCM water, in PySCF, 16 runs (50 to 73 atoms): 1,084 to 4,129 s each on 32 vCPUs (AMD EPYC, Intel Xeon).", "def2-TZVPD single points in PySCF, in three functionals in SMD water, 2 runs (65 to 73 atoms): 931 to 1,589 s each on 60 vCPUs (Intel Xeon).", "relaxation with outer waters by B3LYP-D4 in C-PCM water, in PySCF, 3 runs (50 atoms): 470 to 741 s each on 16 vCPUs (AMD EPYC).", "def2-TZVPD single points in PySCF, in three functionals in SMD water, 3 runs (50 atoms): 753 to 996 s each on 16 vCPUs (AMD EPYC, Intel Xeon).", "def2-TZVPD single points in PySCF, in four functionals in SMD water, and in ωB97M-V also in C-PCM and a vacuum, 5 runs (37 to 40 atoms): 1,322 to 2,071 s each on 16 vCPUs (AMD EPYC, Intel Xeon).", "def2-TZVPD single points in PySCF, in four functionals in SMD water, and in ωB97M-V also in C-PCM and a vacuum (43 atoms): 984 s on 32 vCPUs (Intel Xeon).", "vibrations by B3LYP-D4 in C-PCM water, in PySCF, 4 runs (37 to 40 atoms): 1,054 to 1,750 s each on 32 vCPUs (AMD EPYC, Intel Xeon)."]}